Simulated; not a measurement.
{"formula": "Sr6Bi3Sb", "space_group": "P2_1/c", "property": "band gap", "method": {"name": "HSE06, without phonons or spin–orbit coupling, but for the values that name the coupling", "program": "dft", "known_error": "In our tests on 56 compounds of Tl, Pb or Bi, HSE06 without spin–orbit coupling missed the measured gap by 0.5 eV on average, and was usually too wide."}, "notes": ["The change that spin–orbit coupling makes to the gap is from HSE06 made self-consistent with it.", "In our tests on 16 gaps under 4 eV, HSE06 with the coupling was 0.2 eV narrower than measured on average, and it can be 1 eV narrower in an ionic crystal.", "The remaining notes are on the crystal's structure and ground state.", "The ground state's two gaps alone don't show whether spin–orbit coupling has inverted the bands."], "caution": "Some of these results are doubtful; see the notes after them.", "structure": {"cell": {"a": 8.258, "b": 8.828, "c": 14.233, "beta": 124.95}, "sites": [["Sr", "4e", 0.1137, 0.1832, 0.4311], ["Sr", "4e", 0.2405, 0.6902, 0.4227], ["Sr", "4e", 0.4065, 0.0802, 0.2516], ["Bi", "2a", 0, 0, 0], ["Bi", "4e", 0.2207, 0.0798, 0.7468], ["Sb", "2d", 0.5, 0, 0.5]], "relaxed_in": "r²SCAN+rVV10", "starting_structure": "a calculated one from the Alexandria database"}, "values": {"band_gap_eV": 0.88, "gap_type": "direct", "valence_top_at": "Γ", "conduction_bottom_at": "Γ", "least_direct_gap_eV": 0.88, "band_gap_with_spin_orbit_eV": 0.55, "least_direct_gap_with_spin_orbit_eV": 0.55}, "ground_state": {"method": "r²SCAN+rVV10", "program": "dft", "energy_above_hull_meV_per_atom": 89, "band_gap_eV": 0.81, "band_gap_with_spin_orbit_eV": 0.53, "magnetic_order": "none"}, "notes_on_the_results": {"notes": ["In so narrow a gap the coupling may have inverted the bands, which this calculation doesn't check."]}, "run_times": {"this_property": ["HSE06 single point with band energies, 3 runs (20 atoms): from 18 s (4 k-points, bands at 4 k-points) to 29 s (12 k-points, bands at 6 k-points) on 32 vCPUs, summing to 70 s.", "HSE06+SOC single point (20 atoms, 12 k-points): 79 s on 32 vCPUs (AMD EPYC).", "Together these used 79 vCPU-minutes."]}}